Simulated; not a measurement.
{"formula": "C10H10ClNO4", "space_group": "P2_1/m", "property": "refractive index and optical absorption", "method": {"name": "r²SCAN+rVV10 by independent particles, moved to HSE06's gap, without excitons, local fields, phonons or spin–orbit coupling", "program": "dft", "known_error": "In our tests on three crystals of molecules or rare-gas atoms the refractive index was 6 to 9% too high, partly because their relaxed cells are denser than the measured ones."}, "notes": ["Local fields, which are strong in a molecule or a molecular ion, would lower the index most along its bonds, and can halve the birefringence, though they hardly changed a carbonate's.", "The onsets rest on HSE06's gap, which is too narrow in such crystals, and leave out excitons, which lower a real edge and so take back much of that error, or reverse it. In our two tests, that gap lay 0.3 and 0.4 eV above the measured edge of absorption.", "The remaining notes are on the crystal's structure and ground state.", "In a crystal of molecules, the gap in r²SCAN+rVV10 was typically 35 to 45% narrower than by G₀W₀ in our tests."], "structure": {"cell": {"a": 3.747, "b": 9.277, "c": 14.261, "beta": 90.45}, "sites": [["C", "2e", 0.0415, 0.25, 0.2189], ["C", "2e", 0.7617, 0.25, 0.0406], ["C", "4f", 0.0302, 0.6195, 0.8247], ["C", "4f", 0.1728, 0.6195, 0.9149], ["C", "4f", 0.1954, 0.1777, 0.5645], ["C", "4f", 0.3786, 0.0754, 0.6289], ["H", "2e", -0.0158, 0.25, 0.3615], ["H", "2e", 0.5683, 0.25, 0.7009], ["H", "4f", 0.0295, 0.0186, 0.2104], ["H", "4f", 0.0376, 0.1235, 0.5109], ["H", "4f", 0.232, 0.5185, 0.9495], ["H", "4f", 0.3469, 0.1599, 0.3294], ["O", "4f", 0.344, 0.5561, 0.6122], ["O", "4f", 0.4359, 0.6214, 0.3012], ["N", "2e", 0.187, 0.25, 0.3139], ["Cl", "2e", 0.6011, 0.25, 0.9259]], "relaxed_in": "r²SCAN+rVV10", "starting_structure": "a measured one from the Crystallography Open Database"}, "values": {"refractive_index_at_long_wavelengths": 1.75, "electronic_permittivity": 3.08, "refractive_index_at_589_nm": 1.8, "refractive_index_at_589_nm_by_polarisation": {"at 26° from a": 1.51, "at 27° from c": 1.88, "along b": 1.96}, "birefringence_at_long_wavelengths": 0.398, "birefringence_at_589_nm": 0.447, "abbe_number": 25, "onset_of_direct_absorption_at_1_per_μm_eV": 4.35, "onset_above_band_gap_eV": 0.37, "onset_of_direct_absorption_at_10_per_μm_eV": 4.74, "direct_absorption_at_589_nm_per_μm": 0, "efficiency_of_an_ideal_solar_cell_0.5_μm_thick_by_direct_absorption_percent": 0.0}, "ground_state": {"method": "r²SCAN+rVV10", "program": "dft", "energy_above_hull_meV_per_atom": 229, "magnetic_order": "none"}, "notes_on_the_results": {"notes": ["Every transition is moved up by 0.82 eV, which makes the least direct gap 4.01 eV, as in HSE06. The band gap in HSE06 is 3.98 eV, and without phonons nothing is absorbed between the two.", "The transition across r²SCAN+rVV10's least direct gap, at Γ, is forbidden or nearly so: its Kane energy 2|p|²/m is under 0.01 eV. The first transition at that point whose mean Kane energy is 1 eV or more lies 0.72 eV higher.", "Direct absorption that is under 1 per μm, but can still matter in a thick piece, begins at the least direct gap of 4.01 eV.", "Some polarisation reaches 1 per μm at 4.05 eV, and at 4.60 eV all of them do, a spread of 0.56 eV. The first polarisation lies along b and the last nearly perpendicular to the bc plane, 90° apart. In between, the strongest absorption falls back to 0.79 per μm, at 4.23 eV.", "Up to 11 eV, the mean ε₂, smoothed by 0.1 eV, has peaks of 5.5 at 5.8 eV, 1.6 at 8.6 eV and 2.2 at 10.5 eV.", "The remaining notes are on the crystal's structure and ground state.", "Its volume ends 6% smaller than in the measured structure from which it began. The calculation leaves out thermal and zero-point expansion."]}, "run_times": {"this_property": ["HSE06 single point with band energies (52 atoms, 12 k-points, bands at 8 k-points): 44 s on 16 vCPUs (Intel Xeon).", "r²SCAN+rVV10 single point with independent-particle optics (52 atoms, 32 k-points, 209 bands, k·p interpolation between the k-points): 51 s on 16 vCPUs (Intel Xeon).", "r²SCAN+rVV10 single point with independent-particle optics (52 atoms, 32 k-points, 1 k-point for the optics, 72 empty bands): 23 s on 16 vCPUs (Intel Xeon).", "Together these used 31 vCPU-minutes."]}}